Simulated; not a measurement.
{"formula": "La2Ni4InSb3", "space_group": "P-4m2", "property": "electric field gradients and quadrupole couplings", "method": {"name": "r²SCAN", "program": "our DFT code", "known_error": "In our tests on 74 crystals, 83 quadrupole couplings of various elements lay typically 10% from the measured ones, and within 25% four times in five, though small ones can be far off."}, "notes": ["The gradients are for atoms at rest. Vzz is the tensor's principal value of largest size. A coupling is the size of eQVzz/h, for the isotope's tabulated quadrupole moment Q (Stone, IAEA, INDC(NDS)-0833, 2021). A site's number counts its element's sites in the structure's order.", "Spin–orbit coupling is left out, which can move the gradients at and beside In and Sb. In our tests it moved some heavy elements' by next to nothing, and Bi's in Bi₂Se₃ by over half."], "caution": "Some of these results are doubtful; see the notes after them.", "structure": {"cell": {"a": 4.422, "c": 10.271}, "sites": [["La", "2g", 0, 0.5, 0.2379], ["Ni", "1a", 0, 0, 0], ["Ni", "1b", 0.5, 0.5, 0], ["Ni", "2g", 0, 0.5, 0.6293], ["In", "1c", 0.5, 0.5, 0.5], ["Sb", "1d", 0, 0, 0.5], ["Sb", "2g", 0, 0.5, 0.874]], "relaxed_in": "r²SCAN", "starting_structure": "a calculated one from the Alexandria database"}, "values": {"sites": {"La": {"Vzz_1e21_V_per_m2": -4.12, "asymmetry": 0.87, "isotope": "139La", "quadrupole_coupling_size_MHz": 20.5, "highest_NQR_line_MHz": 4.04}, "Ni1": {"Vzz_1e21_V_per_m2": 0.35, "asymmetry": 0.0, "isotope": "61Ni", "quadrupole_coupling_size_MHz": 1.37, "highest_NQR_line_MHz": 0.683}, "Ni2": {"Vzz_1e21_V_per_m2": -0.41, "asymmetry": 0.0, "isotope": "61Ni", "quadrupole_coupling_size_MHz": 1.59, "highest_NQR_line_MHz": 0.796}, "Ni3": {"Vzz_1e21_V_per_m2": -1.81, "asymmetry": 0.32, "isotope": "61Ni", "quadrupole_coupling_size_MHz": 7.09, "highest_NQR_line_MHz": 3.6}, "In": {"Vzz_1e21_V_per_m2": -12.5, "asymmetry": 0.0, "isotope": "115In", "quadrupole_coupling_size_MHz": 234, "highest_NQR_line_MHz": 39.0}, "Sb1": {"Vzz_1e21_V_per_m2": -15.0, "asymmetry": 0.0, "Vzz_axis": "along c", "isotope": "121Sb", "quadrupole_coupling_size_MHz": 197, "highest_NQR_line_MHz": 59.2}, "Sb2": {"Vzz_1e21_V_per_m2": 2.51, "asymmetry": 0.63, "Vzz_axis": "along c (towards a neighbouring Ni)", "isotope": "121Sb", "quadrupole_coupling_size_MHz": 32.9, "highest_NQR_line_MHz": 9.26}}}, "ground_state": {"method": "r²SCAN", "program": "our DFT code", "energy_above_hull_meV_per_atom": 8, "magnetic_order": "none"}, "notes_on_the_results": {"notes": ["By Löwdin's projections, Sb1's p orbital along the axis of Vzz holds 1.30 electrons, and the two across it 1.12 each on average; Sb2's p orbital along the axis of Vzz holds 1.23 electrons, and the two across it 1.26 each on average. These counts move charge from anions to cations, so they compare only between sites with like neighbours, and to about 0.03 electron. In our tests an imbalance of under 0.2 electron followed the gradient poorly.", "The gradient at Ni1, Ni2 and Ni3 is less sure than the known error says. In our repeats of gradients over 0.3 × 10²¹ V/m² that passed our other checks, our DFT code's and VASP's sizes differed by over a quarter at 17 of 48 sites of Ni and 12 of 44 of Ir, against 4% of all others.", "At La, Ni1, Ni2, Ni3 and In, a coarser mesh of k-points may change the gradient by up to a quarter, or by 0.04 × 10²¹ V/m² where it is small.", "Where the asymmetry is near 1, Vzz's sign and axis say little."]}, "run_times": {"this_property": ["Our DFT code, r²SCAN single point with electric field gradients, 2 runs (10 atoms): 25 s (968 k-points) and 47 s (1,960 k-points) on 16 vCPUs (AMD EPYC).", "Our DFT code, r²SCAN single point (10 atoms, 432 k-points): 47 s on 4 vCPUs (AMD EPYC).", "Together these used 22 vCPU-minutes."]}}